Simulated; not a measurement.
{"formula": "CsCl", "space_group": "Pm-3m", "property": "the gap and the moments in HISS, a hybrid with two range separations", "method": {"name": "a middle-range hybrid, starting from the crystal as relaxed in r²SCAN+rVV10", "program": "dft", "run_in": "HISS", "in_general": "HISS has exact exchange only at middle range (Lucero et al., 2012). Spin–orbit coupling and zero-point motion are left out. Allowing for those, in our tests it usually beat HSE06 in main-group semiconductors above 1.5 eV (tetrahedral ones mostly within 0.3), copper and silver halides, and wide-gap ionic crystals, though there it stays too narrow. Narrower gaps were too wide, and transition-metal oxides' by up to 3 eV. The DFT code gives the levels and the moments, and our own scripts find the band edges among them.", "caveats": ["The authors of HISS fitted its three parameters partly to the band gaps of a small set of solids, and this crystal may have been among them."]}, "notes": ["The DFT code calculated the crystal as relaxed in r²SCAN+rVV10, with no atom moved, in HISS, which has exact exchange only at middle range, on PBE: at most 36%, where two electrons are 0.8 Å apart, and none where they meet or are far apart."], "values": {"band_gap_by_HISS_in_eV": 7.24, "excess_of_the_least_direct_gap_over_the_band_gap_by_HISS_in_eV": 0}, "structure": {"cell": {"a": 4.085}, "sites": [["Cs", "1a", 0, 0, 0], ["Cl", "1b", 0.5, 0.5, 0.5]], "relaxed_in": "r²SCAN+rVV10", "starting_structure": "a measured one from the Crystallography Open Database"}, "notes_on_the_results": {"notes": ["Band gap (HISS): 7.24 eV, direct, at Γ. r²SCAN+rVV10's own gap is 5.81 eV, and direct."]}, "run_times": {"this_calculation": ["HISS single point with band energies (2 atoms, 5×5×5 k-mesh, bands at 4 k-points): 9 s on 16 vCPUs (AMD EPYC)."]}}